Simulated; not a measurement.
{"formula": "Tl2Cr2SiTe6", "space_group": "C2/m", "property": "magnetic ground state among collinear orders", "method": {"name": "r²SCAN+rVV10", "program": "dft", "known_error": "On metals of V to Ni other than oxides and halides in our tests, it told rightly whether a magnet has a net moment or is an antiferromagnet in 82 of 96, made strong magnets' net moments 14% too large on average, and gave moments to 13 of 22 that have no magnetic order. Its competing phases and elements may have used any of our builds. Put on one zero, their energies agreed within 0.13 meV per atom in nine of ten, but about one magnetic run in fifty ended in another state."}, "notes": ["The moments are spins alone, and a site's is that within a sphere whose radius is about 0.4 of its atom's shortest bond.", "A label such as Te1 counts that element's sites, in the structure's order.", "The values with spin–orbit coupling rest on a further run, with no atom moved and the spins started along c. All the others leave it out.", "Plain r²SCAN's moments in the antiferromagnetic metals that we tested were about right where the measured ones are large, but 1 to 2 μB too high where those are about 2 μB or less. Plain r²SCAN also gives moments, small or large, to many metals that have no magnetic order."], "caution": "Some of these results are doubtful; see the notes after them.", "values": {"magnetic_order": "antiferromagnetic", "kind_of_order_is_decided_in_this_method": false, "net_moment_μB_per_formula_unit": 0.0, "site_moments_μB": {"Cr": [3.12, -3.12], "Si": [0.06, -0.06], "Te1": [0.08, -0.08], "Te2": [0.09, -0.09]}, "with_spin_orbit": {"sizes_of_spin_moments_μB": {"Cr": 3.13}}, "without_it_on_the_same_k_points": {"sizes_of_spin_moments_μB": {"Cr": 3.12}}, "list_of_orders": [{"order": "the ground state's order (spins opposed in none of the Cr–Cr pairs at 3.95 Å, none at 4.06 Å and all at 8.20 Å)", "energy_meV_per_magnetic_atom": -2.3}, {"order": "parallel spins", "energy_meV_per_magnetic_atom": 0}, {"order": "spins opposed in half of the Cr–Cr pairs at 3.95 Å, none at 4.06 Å and half at 8.20 Å", "energy_meV_per_magnetic_atom": 12.3}, {"order": "spins opposed in none of the Cr–Cr pairs at 3.95 Å, all at 4.06 Å and none at 8.20 Å", "energy_meV_per_magnetic_atom": 13.1}, {"order": "spins opposed in all of the Cr–Cr pairs at 3.95 Å, none at 4.06 Å and none at 8.20 Å", "energy_meV_per_magnetic_atom": 22}]}, "structure": {"cell": {"a": 6.901, "b": 11.996, "c": 8.211, "beta": 106.7}, "sites": [["Tl", "4g", 0, 0.1661, 0], ["Cr", "4h", 0, 0.3305, 0.5], ["Si", "2c", 0, 0, 0.5], ["Te", "4i", 0.2684, 0, 0.314], ["Te", "8j", 0.2315, 0.1631, 0.6899]], "relaxed_in": "r²SCAN+rVV10", "starting_structure": "a calculated one from the Alexandria database"}, "ground_state": {"method": "r²SCAN+rVV10", "program": "dft", "energy_above_hull_meV_per_atom": 56}, "notes_on_the_results": {"notes": ["By their coarse meshes of k-points, the list's energies can be several meV off.", "The magnetic order is undecided, since the lowest states are too close to rank with confidence. One of them has a net moment of 5.8 μB per formula unit, and the values are for another. Spins are parallel out to 8.01 Å, and opposed in all of the Cr–Cr pairs at 8.17 Å and in all at 8.21 Å. The spins form alternating (001) layers, 7.9 Å apart.", "This is the lowest state found from 11 collinear starts. The list's distances and energies, per Cr, are from rougher runs with fewer k-points, on the structure relaxed from parallel spins. With the two compared states relaxed and with the full k-points, this state lies 3.0 meV per Cr below parallel spins. The list leaves out further states, from +13.3 up."]}}